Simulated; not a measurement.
{"formula": "LaRu3B2", "space_group": "P6/mmm", "property": "surface energy and work function", "of": {"face": "(0 0 0 1)", "termination": "half a plane of Ru, with LaB2 at 1.51 Å beneath it as cut"}, "method": {"name": "r²SCAN on a slab", "program": "dft", "known_error": "In our r²SCAN tests, work functions were 0.2 eV too low on average and up to 0.7 (37 faces of 16 crystals), and five elements' mean surface energies within 21% of measurement; compounds' are untested."}, "notes": ["The surface stress is rough: in our test on one face of a metal, it went from 0.8 to 1.9 N/m with the mesh and the thickness.", "The cut leaves half of one plane on each side, and a face that ends in a whole plane can have very different values.", "The cut breaks 22.2 La–Ru (3.17 Å), 22.2 Ru–B (2.21 Å), 18.5 Ru–Ru (2.79 to 3.02 Å) and 3.7 La–La (3.02 Å) bonds per nm², for the two new faces together.", "The slab is bare and stoichiometric. A learned potential (PET-OMat) chose its cut and starting positions, from which r²SCAN relaxed it. A reconstruction may have been missed, and no other thickness was tried."], "structure": {"cell": {"a": 5.582, "c": 3.018}, "sites": [["La", "1a", 0, 0, 0], ["Ru", "3g", 0.5, 0, 0.5], ["B", "2c", "1/3", "2/3", 0]], "relaxed_in": "r²SCAN", "starting_structure": "a measured one from the Crystallography Open Database", "slab": {"atoms": 60, "thickness_A": 15.1, "surface_cell": {"a": 5.58, "b": 9.67, "gamma": 90.0}}}, "values": {"surface_energy_J_per_m2": 2.21, "work_function_eV": 3.61, "tensile_surface_stress_averaged_over_directions_N_per_m": 0.2, "outer_atoms_move_out_from_slab_middle_A": {"Ru": -0.31}}, "ground_state": {"method": "r²SCAN", "program": "dft", "energy_above_hull_meV_per_atom": 50, "magnetic_order": "none"}, "notes_on_the_results": {"notes": ["Another cut of this face gives 2.19 J/m², as the mean of its two sides."]}, "run_times": {"this_property": ["The learned potential PET-OMat, first guess at the structure, which DFT may not use (6 atoms): 9 s on 4 vCPUs (AMD EPYC).", "The learned potential PET-OMat, screening and relaxations of candidate slabs, 4 runs (at most 112 atoms): from 41 s (1 face) to 3.5 min (10 faces) on 16 vCPUs (AMD EPYC), summing to 6.6 min.", "r²SCAN relaxation in a fixed cell, 5 runs (cell with vacuum): from 23 s (30 atoms, 49 k-points, 5 steps) to 3.0 min (60 atoms, 28 k-points, 7 steps) on 16 vCPUs (AMD EPYC), summing to 5.7 min.", "r²SCAN relaxation in a fixed cell (36 atoms, 42 k-points, cell with vacuum, 8 steps): 4.8 min on 4 vCPUs (Intel Xeon 6975P-C).", "r²SCAN single point, 6 runs: from 20 s (12 atoms, 1,320 k-points) to 3.2 min (60 atoms, 60 k-points, cell with vacuum) on 16 vCPUs (AMD EPYC), summing to 6.2 min.", "r²SCAN single point, 4 runs: from 14 s (6 atoms, 2,200 k-points) to 49 s (12 atoms, 1,260 k-points) on 4 vCPUs, summing to 2.2 min.", "r²SCAN single point, 2 runs: 3 s (12 atoms, 1,344 k-points) and 5 s (60 atoms, 42 k-points, cell with vacuum) on one H100 GPU.", "Together these used 5.4 vCPU-hours and 8 s of an H100.", "These runs were for 6 cuts of its faces together."]}}